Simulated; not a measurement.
{"formula": "NiCuZn2", "space_group": "Fm-3m", "property": "orbital make-up of the electronic states", "method": {"name": "r²SCAN, with Löwdin's projections of the states", "program": "our DFT code", "known_error": "In our tests on 61 crystals, our DFT code and VASP agreed within 0.05 eV on a centre and 1 point on a share nine times in ten, but another choice of orbitals often changes a share by 10 to 60% of itself, and typically moves a centre by 0.1 eV, or by 0.3 for an early metal's d and 0.7 for a metal's p."}, "notes": ["Our DFT code projects the states on free atoms' orbitals, made orthogonal by Löwdin's method, and our own script averages over energy, so counts and shares are approximate.", "A shell's centre is the mean energy of the middle 80% of its filled states, over all its element's atoms, and its marks are the means around their 10% and 90% points. Its count includes its share of the bonds, so a formally empty shell has one too.", "In our tests against measurement (in arXiv:1505.05245 and arXiv:2007.11150), r²SCAN put the d states of Zn and Cd 1.6 to 3.2 eV too high.", "Energies are from the Fermi level, and states are counted down to −12 eV, or −17 for Zn 3d. A shell may have gaps between its marks, so its centre is a mean and needn't be a level. Weight in a distant band can pull a mark far out, and the centre too.", "Densities of states are of both spins, and are converged to about 5%, except beside narrow peaks and in dips. Those at the Fermi level are averaged over about 0.1 eV, so beside a steep edge they take in its tail."], "caution": "Some of these results are doubtful; see the notes after them.", "structure": {"cell": {"a": 5.767}, "sites": [["Ni", "4a", 0, 0, 0], ["Cu", "4b", 0.5, 0.5, 0.5], ["Zn", "8c", 0.25, 0.25, 0.25]], "relaxed_in": "r²SCAN", "starting_structure": "a calculated one from the Open Quantum Materials Database"}, "values": {"filled_shells": {"Ni 3d": {"electrons_per_atom": 9.1, "centre_eV": -1.69, "lower_mark_eV": -3.2, "upper_mark_eV": -0.9}, "Cu 3d": {"electrons_per_atom": 9.8, "centre_eV": -3.45, "lower_mark_eV": -4.7, "upper_mark_eV": -2.4}, "Zn 3d": {"electrons_per_atom": 10.0, "centre_eV": -7.58, "lower_mark_eV": -8.0, "upper_mark_eV": -6.9}}, "states_at_the_fermi_level_per_eV_per_atom": 0.37, "mean_states_per_eV_per_atom_in_ranges_from_the_fermi_level": {"−1.5 to 0 eV": 0.92, "−0.3 to 0 eV": 0.41, "0 to 0.3 eV": 0.35, "0 to 1.5 eV": 0.27}, "shares_at_the_fermi_level_percent": {"Ni 3d": 39, "Cu 3d": 6, "Zn 3d": 1, "the rest": 54}, "states_at_the_fermi_level_per_eV_per_atom_of_its_element": {"Ni 3d": 0.58, "Cu 3d": 0.087, "Zn 3d": 0.01}}, "ground_state": {"method": "r²SCAN", "program": "our DFT code", "energy_above_hull_meV_per_atom": 13, "magnetic_order": "none"}, "notes_on_the_results": {"notes": ["Within 1.5 eV of the Fermi level the density of states, per eV and atom and averaged over about 0.1 eV, is highest (3.10) at −1.45 eV. It stays above half of that from −1.63 to −1.23 eV, which reaches beyond those 1.5 eV. Within 1.5 eV of the Fermi level it is lowest (0.20) at the upper end of that range.", "The rest of the states lies in shells that aren't named, such as most elements' outer s, or in no orbital, as between the atoms. At the Fermi level it is so large that the named shells are a poor description. Most metals' empty p shells aren't projected on, so their neighbours' counts and shares take in part of that weight."]}, "run_times": {"this_property": ["Our DFT code, r²SCAN single point with density of states (4 atoms, 11×11×11 k-mesh, 20×20×20 k-mesh for the density of states): 20 s on 4 vCPUs (Intel Xeon)."]}}